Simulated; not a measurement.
{"formula": "BaPd3P2", "space_group": "C2/m", "property": "Bader charges", "method": {"name": "r²SCAN, with Bader's analysis of the density", "program": "our DFT code", "known_error": "In our tests on over 100 crystals, our DFT code's and VASP's mean charges of an element differed by 0.01 e in the median, and by about 0.3 e at most, in perchlorates, where our DFT code's match a calculation with all the electrons."}, "notes": ["Sites are numbered by element in the order of the structure's list, and are given only where an element's atoms differ by 0.05 e or more.", "A Bader charge is not an oxidation state: in a salt it's usually smaller, and in an alloy it also counts how the atoms share the space.", "Our own script averages the atoms' charges, and gives any maximum of the density on a bond between two like atoms of a non-metal or metalloid to those atoms.", "Electrons between the atoms, as in an electride, count as an atom's unless the density has a maximum there."], "structure": {"cell": {"a": 14.989, "b": 4.144, "c": 8.305, "beta": 114.35}, "sites": [["Ba", "4i", 0.1382, 0, 0.0544], ["Pd", "4i", 0.0603, 0, 0.399], ["Pd", "4i", 0.3077, 0, 0.5822], ["Pd", "4i", 0.3987, 0, 0.338], ["P", "4i", 0.1879, 0, 0.6953], ["P", "4i", 0.4745, 0, 0.7605]], "relaxed_in": "r²SCAN", "starting_structure": "a calculated one from the Alexandria database"}, "values": {"mean_charges_e": {"Ba": 1.32, "Pd": -0.15, "P": -0.43}, "charges_of_unlike_sites_e": {"Pd1": -0.11, "Pd2": -0.16, "Pd3": -0.19}, "mean_basin_volumes_Å3": {"Ba": 25.9, "Pd": 17.5, "P": 19.6}}, "ground_state": {"method": "r²SCAN", "program": "our DFT code", "energy_above_hull_meV_per_atom": 45, "magnetic_order": "none"}, "run_times": {"this_property": ["Our DFT code, r²SCAN single point with Bader charges (12 atoms, 432 k-points): 15 s on 16 vCPUs (AMD EPYC)."]}}